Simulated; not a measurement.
{"formula": "Zn3P2", "space_group": "P4_2/nmc", "property": "orbital make-up of the electronic states", "method": {"name": "r²SCAN, with Löwdin's projections of the states", "program": "our DFT code", "known_error": "In our tests on 61 crystals, our DFT code and VASP agreed within 0.05 eV on a centre and 1 point on a share nine times in ten, but another choice of orbitals often changes a share by 10 to 60% of itself, and typically moves a centre by 0.1 eV, or by 0.3 for an early metal's d and 0.7 for a metal's p."}, "notes": ["Our DFT code projects the states on free atoms' orbitals, made orthogonal by Löwdin's method, and our own script averages over energy, so counts and shares are approximate.", "A shell's centre is the mean energy of the middle 80% of its filled states, over all its element's atoms, and its marks are the means around their 10% and 90% points. Its count includes its share of the bonds, so a formally empty shell has one too.", "In our tests against measurement (in arXiv:1505.05245 and arXiv:2007.11150), r²SCAN put the d states of Zn and Cd 1.6 to 3.2 eV too high.", "Energies are from the valence-band top, and states are counted down to −17 eV. A shell may have gaps between its marks, so its centre is a mean and needn't be a level. Weight in a distant band can pull a mark far out, and the centre too.", "The shares of the highest filled and the lowest empty state are means over any states that are degenerate with them. Those within 0.3 eV can differ, since a flatter band nearby can outweigh that state."], "caution": "Some of these results are doubtful; see the notes after them.", "structure": {"origin_choice": 2, "cell": {"a": 8.03, "c": 11.336}, "sites": [["Zn", "8g", 0.25, 0.0332, 0.1352], ["Zn", "8g", 0.25, 0.5028, 0.3973], ["Zn", "8g", 0.25, 0.5335, 0.8568], ["P", "4c", 0.75, 0.25, 0.003], ["P", "4d", 0.25, 0.25, 0.4958], ["P", "8f", 0.0038, 0.9962, 0.25]], "relaxed_in": "r²SCAN", "starting_structure": "a measured one from the Crystallography Open Database"}, "values": {"filled_shells": {"Zn 3d": {"electrons_per_atom": 10.0, "centre_eV": -7.44, "lower_mark_eV": -7.8, "upper_mark_eV": -6.9}, "P 3p": {"electrons_per_atom": 4.7, "centre_eV": -3.2, "lower_mark_eV": -6.9, "upper_mark_eV": -1.0}}, "shares_within_0.3_eV_of_the_valence_band_top_percent": {"P 3p": 88, "Zn 3d": 7, "the rest": 6}, "shares_within_0.3_eV_of_the_conduction_band_bottom_percent": {"P 3p": 15, "Zn 3d": 1, "the rest": 84}, "shares_of_the_highest_filled_state_percent": {"P 3p": 90, "Zn 3d": 7, "the rest": 3}, "shares_of_the_lowest_empty_state_percent": {"P 3p": 1, "Zn 3d": 1, "the rest": 98}}, "ground_state": {"method": "r²SCAN", "program": "our DFT code", "energy_above_hull_meV_per_atom": 0, "magnetic_order": "none"}, "notes_on_the_results": {"notes": ["The rest of the states lies in shells that aren't named, such as most elements' outer s, or in no orbital, as between the atoms. At the conduction-band bottom it is so large that the named shells are a poor description. Most metals' empty p shells aren't projected on, so their neighbours' counts and shares take in part of that weight.", "The remaining notes are on the crystal's structure and ground state.", "Only estimates put some other structures of this formula higher, so one may still be lower. They rest partly on a stored DFT result in ABINIT's r²SCAN, shifted by a fit to the scale of our DFT code's r²SCAN, and partly on a structure that a learned potential relaxed, and DFT didn't.", "At its size, the gap in r²SCAN is typically 20 to 40% too narrow, by our tests, and can be under half the real one."]}, "run_times": {"this_property": ["Our DFT code, r²SCAN single point with density of states (40 atoms, 48 k-points, 245-point k-mesh for the density of states): 58 s on 16 vCPUs (AMD EPYC)."]}}